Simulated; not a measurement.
{"formula": "EuRh3B2", "space_group": "P6/mmm", "property": "Bader charges", "method": {"name": "r²SCAN, with Bader's analysis of the density", "program": "our DFT code", "known_error": "In our tests on over 100 crystals, our DFT code's and VASP's mean charges of an element differed by 0.01 e in the median, and by about 0.3 e at most, in perchlorates, where our DFT code's match a calculation with all the electrons."}, "notes": ["A Bader charge is not an oxidation state: in a salt it's usually smaller, and in an alloy it also counts how the atoms share the space.", "Our own script averages the atoms' charges, and gives any maximum of the density on a bond between two like atoms of a non-metal or metalloid to those atoms.", "Electrons between the atoms, as in an electride, count as an atom's unless the density has a maximum there.", "The remaining notes are on the crystal's structure and ground state.", "r²SCAN puts Eu's filled 4f levels too high, which narrows the gap of a compound of divalent Eu or closes it, and its volume can be 5% too small. It also binds trivalent Eu too weakly, by about 0.6 eV for each Eu atom beyond its usual error, in our test against measurement.", "r²SCAN can choose the wrong magnetic order in a metal."], "structure": {"cell": {"a": 5.609, "c": 2.929}, "sites": [["Eu", "1a", 0, 0, 0], ["Rh", "3g", 0.5, 0, 0.5], ["B", "2c", "1/3", "2/3", 0]], "relaxed_in": "r²SCAN", "starting_structure": "a measured one from the Crystallography Open Database"}, "values": {"mean_charges_e": {"Eu": 1.28, "Rh": -0.38, "B": -0.07}, "mean_basin_volumes_Å3": {"Eu": 16.6, "Rh": 15.9, "B": 7.7}}, "ground_state": {"method": "r²SCAN", "program": "our DFT code", "energy_above_hull_meV_per_atom": 0, "magnetic_order": "ferromagnetic"}, "run_times": {"this_property": ["Our DFT code, r²SCAN single point with Bader charges (6 atoms, 1,700 k-points, spin-polarised): 53 s on 4 vCPUs (AMD EPYC)."]}}